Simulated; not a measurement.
{"step": "CNH2* → NH2* + C*", "face": "IrSi(011)", "about": "Part of a network of reactions for the thermal atomic layer deposition of IrSi on itself. The slab was cut from the crystal at rev-vdW-DF2's lattice (a = 5.556, b = 3.295, c = 6.265 Å), and is 7.4 Å thick, with its lowest 50% of atoms held and Si outermost. In rev-vdW-DF2 it had the lowest surface energy, by only 1 to 3%, of 38 endings of 9 low-index faces that aren't polar, each in its smallest cell, at chemical potentials midway between those of the film's equilibria with its two neighbouring solids. In rev-vdW-DF2's tests of this slab with Cl, CO and an adatom, a finer k-mesh than the energies' moved an energy of adsorption by up to 0.03 eV (1.6%), and more held layers by 0.07 eV (4.1%), where the percentages are of those energies' mean size.", "method": "Plane-wave PAW DFT in our DFT code. rev-vdW-DF2 made the structures and vibrations, from starts that learned potentials proposed, and r²SCAN+rVV10, optB88-vdW and RPBE are single points on those structures. optB88-vdW is close kin to rev-vdW-DF2, so their agreement shows little, and RPBE has no dispersion, so it binds large fragments too weakly. A star marks what is adsorbed. Each fragment is alone in its cell on a clean face, where a film that grows is crowded and rough. Energies are electronic, with no zero-point energy unless they say so. The slab is Ir48Si48, with its lowest 48 atoms held, in a cell of 1.57 nm² by 22.5 Å, with a dipole correction. Its k-mesh is 2×2 shifted for structures and 2×2 shifted for energies, which are extrapolated from a Gaussian smearing of 0.2 eV. Each energy had a search for lower electronic states. rev-vdW-DF2's also tested for a magnet, and the other methods have spin only where it found one. Wavenumbers are with the slab held still, so by the reduced mass the stretch of a bond to one of its atoms is too low, by up to about half where that atom is much the lighter. Reactants and products are each at their lowest found, and apart, from runs that aren't among those timed here. Atoms count as bonded within 1.22 times the sum of their covalent radii plus 0.1 Å, and hollows of different stacking aren't told apart.", "search": "The learned potential PET-MAD began 18 scans and 40 guesses with the bonds half made, and refined the lowest, which it also tried at 24 other places. Another learned potential climbed from 32 copies of the lowest tops. DFT tried 4 of the lowest paths, and a lower one may exist. Moves between sites and conformers are taken to be faster than the step. One calculator jumped between all these structures, which is the likely cause of any warning on its trajectory's energy.", "known_errors": ["Against 15 barriers of small molecules on Ru, Rh, Ir and NiAl, derived from measurements (three are those of functionals that match molecular beams, one of them RPBE), the mean absolute error was 0.41 eV (46% of the mean size) in rev-vdW-DF2, 0.50 (55%) in r²SCAN+rVV10, 0.35 (39%) in optB88-vdW and 0.16 (18%) in RPBE. On average rev-vdW-DF2 put the 7 from the gas 0.56 eV (77%) too low, the 5 splittings on the surface 0.29 eV (31%) too low and the 3 recombinations 0.28 eV (22%) too high. In rev-vdW-DF2, 29 differences between them of over 0.2 eV (0.87 on average) were 58% off, and 86% had the right sign. So rev-vdW-DF2 missed our pass mark (0.2 eV and 25%, with differences under 50% off and 85% right in sign). RPBE met it. Trends between faces are barely tested. No measured case had a halogen, a precursor or a large ligand, or was on Mo or a silicide.", "A random 162 steps were searched again on PET-MAD alone, about three times as hard and from another seed. In rev-vdW-DF2 its top was over 0.1 eV lower (about 14% of a typical barrier) in 24, and that much higher in 11. Only 10 of the lower ones were converged saddles that lead to the products, and those were at most 0.5 eV lower.", "As a test of the program alone, VASP made r²SCAN+rVV10 single points on the same structures for 1099 steps of smaller fragments without spin. Its barriers differed from our DFT code's by a mean 0.004 eV (0.6% of their mean size), and by at most 0.03."], "outcome": "The top is a saddle that was converged on DFT's forces, with a negative curvature along its mode. DFT relaxations from its two sides gave the structures before and after it. Those could stop at 0.05 eV/Å, so either may be a shelf and no true minimum.", "top_above_the_reactants_eV": {"rev-vdW-DF2": 1.3, "r²SCAN+rVV10": 1.35, "optB88-vdW": 1.27, "RPBE": 1.35, "range": "0.08 eV, 6% of their mean size (0.08 eV without RPBE)"}, "reaction_energy_eV": {"rev-vdW-DF2": 0.55, "r²SCAN+rVV10": 0.28, "optB88-vdW": 0.6, "RPBE": 0.54, "range": "0.32 eV, 65% of their mean size (0.32 eV without RPBE)", "signs": "agree"}, "rates": {"about": "By transition-state theory, at kT/h over the highest in free energy of the top and the two sides, with no tunnelling, diffusion or count of equivalent paths. Where two fragments meet, a constant is per site, and is to be multiplied by both coverages. The adsorbate's atoms vibrate harmonically on a rigid slab, with imaginary modes and those under 50 cm⁻¹ raised to that, which understates the entropy of what is loosely bound.", "°C": [200, 300, 400], "forward": {"rev-vdW-DF2_zero_point_change_to_the_top_eV": -0.08, "rev-vdW-DF2_prefactor_over_the_top_at_300_°C_per_s": "3.2e+12", "log10_rate_constant_per_s": {"rev-vdW-DF2": [-0.6, 1.8, 3.4], "r²SCAN+rVV10": [-1.1, 1.3, 3.0], "optB88-vdW": [-0.2, 2.1, 3.6], "RPBE": [-1.0, 1.4, 3.1], "range": [0.9, 0.8, 0.6], "range_without_RPBE": [0.9, 0.8, 0.6]}}, "backward": {"rev-vdW-DF2_zero_point_change_to_the_top_eV": 0.01, "rev-vdW-DF2_prefactor_over_the_top_at_300_°C_per_s": "1.2e+12", "log10_rate_constant_per_s": {"rev-vdW-DF2": [4.0, 5.3, 6.3], "r²SCAN+rVV10": [0.5, 2.5, 3.9], "optB88-vdW": [4.9, 6.1, 7.0], "RPBE": [3.4, 4.9, 5.9], "range": [4.4, 3.6, 3.1], "range_without_RPBE": [4.4, 3.6, 3.1]}}}, "in_rev-vdW-DF2": {"apart": {"CNH2*": "C to 2 Ir", "C*": "C to 2 Ir and 2 Si", "NH2*": "N to 1 Si"}, "along_the_path": {"before": {"eV_against_the_top_on_the_structures_mesh": -1.3, "parting_C1–N2_Å": 1.32, "bonded": "C to 2 Ir"}, "top": {"eV_against_the_top_on_the_structures_mesh": 0.0, "parting_C1–N2_Å": 2.02, "bonded": "C to 2 Ir; N to 1 Si"}, "after": {"eV_against_the_top_on_the_structures_mesh": -0.56, "parting_C1–N2_Å": 3.14, "bonded": "C to 2 Ir; N to 1 Si"}}, "at_the_top": {"bonds_to_the_slab_Å": {"C1–Ir(s)": [1.92, 1.96], "N2–Si(s)": [1.82]}, "own_bonds_Å": {"N2–H3": 1.02, "N2–H4": 1.02}, "bader_charge_e": -0.75, "bader_charges_e": {"C1": -0.26, "N2": -1.27, "H3": 0.39, "H4": 0.39}, "work_function_eV": {"clean": 4.95, "with_it": 4.58}, "d_band_centre_of_the_bonded_atoms_when_clean_eV": -2.11, "largest_move_of_a_slab_atom_Å": 0.35, "wavenumbers_cm-1": "304i 176 289 432 540 578 616 726 799 1495 3356 3464", "structure_Å": "C1 0.00 0.00 0.88; N2 -1.75 -0.50 1.76; H3 -1.75 0.25 2.46; H4 -1.82 -1.42 2.21; Ir(s) -0.58 1.04 -0.62; Ir(s) 1.34 -0.88 -0.25; Si(s) -2.59 -0.22 0.17"}}, "run_times": ["a search for a fragment's poses with the learned potential PET-MAD (100 atoms): 148 s on 16 vCPUs (AMD EPYC).", "a search for a step's saddles with the learned potential PET-MAD (100 atoms): 1,377 s on 16 vCPUs (Intel Xeon).", "rev-vdW-DF2 search for a saddle and its ends in our DFT code, with the learned potential PET-MAD choosing the steps, 2 runs (100 atoms): 945 to 982 s each on 16 vCPUs (AMD EPYC, Intel Xeon).", "rev-vdW-DF2 relaxation of a slab in our DFT code (96 atoms): 55 s on 16 vCPUs (AMD EPYC).", "rev-vdW-DF2 single point on a slab in our DFT code, with a search for lower electronic states, 3 runs (96 to 100 atoms): 24 to 325 s each on 16 vCPUs (AMD EPYC).", "r²SCAN+rVV10 single point on a slab in our DFT code, with a search for lower electronic states, 2 runs (96 to 100 atoms): 126 to 466 s each on 16 vCPUs (AMD EPYC, Intel Xeon).", "optB88-vdW single point on a slab in our DFT code, with a search for lower electronic states, 2 runs (96 to 100 atoms): 24 to 35 s each on 16 vCPUs (AMD EPYC).", "RPBE single point on a slab in our DFT code, with a search for lower electronic states, 2 runs (96 to 100 atoms): 22 to 36 s each on 16 vCPUs (AMD EPYC).", "searches for saddles and their ends with a learned potential, and not DFT (100 atoms): 20 s on one shared H100.", "rev-vdW-DF2 force constants of an adsorbate by finite differences in our DFT code (100 atoms): 740 s on 16 vCPUs (Intel Xeon)."]}